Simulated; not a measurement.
{"formula": "CoP3", "space_group": "Im-3", "property": "the elastic constants, and the bulk, shear and Young's moduli", "method": {"name": "small strains, starting from the crystal as relaxed in revPBE", "program": "our DFT code", "run_in": "revPBE", "as_run": ["Our DFT code strained the relaxed crystal, in revPBE."], "in_general": "The cell is strained slightly along each independent direction, its atoms are relaxed, and the elastic constants are read from the stresses, in the ground state's own method and magnetic order. The moduli are Hill's means for a dense polycrystal at 0 K. They say how a perfect crystal gives at first, and nothing of when it yields or breaks. Our DFT code, VASP or ABINIT gives the forces and stresses, and our own scripts fit the constants to them. Outside our DFT code they also relax the atoms, and they correct VASP's stress for its cutoff."}, "notes": ["Our DFT code strained the relaxed crystal, in revPBE."], "values": {"bulk_modulus_in_GPa": 143, "shear_modulus_in_GPa": 114, "Young's_modulus_in_GPa": 271}, "structure": {"cell": {"a": 7.757}, "sites": [["Co", "8c", 0.25, 0.25, 0.25], ["P", "24g", 0, 0.146, 0.3483]], "relaxed_in": "revPBE", "starting_structure": "a measured one from the Crystallography Open Database"}, "notes_on_the_results": {"notes": ["Elastic constants in GPa (atoms relaxed under strains of about 2%): C₁₁ = 305, C₁₂ = 62.5, C₄₄ = 110.", "A polycrystal, by Hill's mean: bulk modulus 143 GPa, shear modulus 114 GPa, Young's modulus 271 GPa, Poisson's ratio 0.19."]}, "run_times": {"this_calculation": ["Our DFT code, revPBE relaxation in a fixed cell for the elastic constants, 2 runs (16 atoms, 10×10×10 k-mesh, 5 steps): 56 to 97 s each on 16 vCPUs."]}}